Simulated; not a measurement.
{"formula": "KScH2As2O8", "space_group": "C2/c", "property": "band gap", "method": {"name": "HSE06, without phonons or spin–orbit coupling, but for the values that name the coupling", "program": "dft"}, "notes": ["Coordinates of k are in the reciprocal axes of the conventional cell."], "structure": {"cell": {"a": 8.42, "b": 10.579, "c": 9.198, "beta": 109.72}, "sites": [["K", "4c", 0.25, 0.25, 0], ["Sc", "4e", 0, 0.1406, 0.25], ["H", "8f", 0.1837, 0.4857, 0.5444], ["As", "8f", 0.2235, 0.0968, 0.6393], ["O", "8f", 0.0523, 0.1363, 0.4899], ["O", "8f", 0.1389, 0.4867, 0.4297], ["O", "8f", 0.1824, 0.0031, 0.7696], ["O", "8f", 0.1832, 0.2742, 0.2656]], "relaxed_in": "r²SCAN", "starting_structure": "a measured one from the Crystallography Open Database"}, "values": {"band_gap_eV": 6.15, "gap_type": "indirect", "valence_top_at": "zone-boundary point k = (0, 1, 0)", "conduction_bottom_at": "Γ", "least_direct_gap_eV": 6.22, "least_direct_gap_at": "Γ", "band_gap_with_spin_orbit_eV": 6.15}, "ground_state": {"method": "r²SCAN", "program": "dft", "energy_above_hull_meV_per_atom": 0, "band_gap_eV": 4.93, "magnetic_order": "none"}, "notes_on_the_results": {"notes": ["Spin–orbit coupling doesn't change the gap in r²SCAN on this structure, and so is taken not to change HSE06's."], "on_the_method": {"known_error": "In our tests on 19 crystals other than halides to which it gave over 6 eV, HSE06 missed the measured gap, mostly an edge of absorption, by 0.65 eV on average, and was usually too narrow."}}, "run_times": {"this_property": ["HSE06 single point with band energies (28 atoms, 18 k-points, bands at 4 k-points): 28 s on 16 vCPUs (AMD EPYC).", "r²SCAN+SOC single point with band energies (28 atoms, 30 k-points, with a search for the band edges over many further k-points): 31 s on 16 vCPUs (AMD EPYC).", "Together these used 16 vCPU-minutes.", "Of these, the runs added for a study of the band edges with spin–orbit coupling (methods run: r²SCAN+SOC) used 8.3 vCPU-minutes.", "A calculation may also rest on runs that weren't added for it."]}}